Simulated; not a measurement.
{"formula": "Th3Au2Si4", "space_group": "C2/m", "property": "electric field gradients and quadrupole couplings", "method": {"name": "r²SCAN", "program": "dft", "known_error": "These runs use's own PAW data, which differ from the ground state's."}, "notes": ["The gradients are for atoms at rest. Vzz is the tensor's principal value of largest size. A coupling is the size of eQVzz/h, for the isotope's tabulated quadrupole moment Q (Stone, IAEA, INDC(NDS)-0833, 2021). A site's number counts its element's sites in the structure's order.", "Spin–orbit coupling is left out, which can move the gradients at and beside Th and Au. In our tests it moved some heavy elements' by next to nothing, and Bi's in Bi₂Se₃ by over half.", "We haven't compared a gradient at Th1 and Th2 with measurement, so the known error doesn't cover it."], "structure": {"cell": {"a": 11.147, "b": 4.235, "c": 8.363, "beta": 99.73}, "sites": [["Th", "2a", 0, 0, 0], ["Th", "4i", 0.3347, 0, 0.3253], ["Au", "4i", 0.3873, 0, 0.7197], ["Si", "4i", 0.0605, 0, 0.398], ["Si", "4i", 0.2768, 0, 0.949]], "relaxed_in": "r²SCAN", "starting_structure": "a calculated one from the Alexandria database"}, "values": {"sites": {"Th1": {"Vzz_1e21_V_per_m2": 8.03, "asymmetry": 0.27, "isotope": "229Th", "quadrupole_coupling_size_MHz": 604, "highest_NQR_line_MHz": 179}, "Th2": {"Vzz_1e21_V_per_m2": -7.09, "asymmetry": 0.36, "isotope": "229Th", "quadrupole_coupling_size_MHz": 533, "highest_NQR_line_MHz": 156}, "Au": {"Vzz_1e21_V_per_m2": 7.43, "asymmetry": 0.69, "Vzz_axis": "at 87° to its shortest bond (to Si)", "isotope": "197Au", "quadrupole_coupling_size_MHz": 98.2, "highest_NQR_line_MHz": 52.9}, "Si1": {"Vzz_1e21_V_per_m2": 1.33, "asymmetry": 0.61}, "Si2": {"Vzz_1e21_V_per_m2": 3.08, "asymmetry": 0.63}}}, "ground_state": {"method": "r²SCAN", "program": "dft", "energy_above_hull_meV_per_atom": 0, "magnetic_order": "none"}, "notes_on_the_results": {"notes": ["By Löwdin's projections in the DFT code, Au's d orbitals hold 9.45 electrons, and dxy + dx²−y² − (dxz + dyz)/2 − dz² is −0.07, with z along the axis of Vzz. These counts move charge from anions to cations, so they compare only between sites with like neighbours, and to about 0.03 electron. A positive imbalance makes Vzz more positive, but uneven p orbitals, which aren't counted, often outweigh it.", "The gradient at Au is less sure than the known error says. Those of linear gold(I) were 11 to 38% too small, and those of square-planar gold(III) up to 1.9 mm/s off, most of all where the measured one is near zero.", "At Th1, Th2, Si1 and Si2, a coarser mesh of k-points may change the gradient by up to a quarter, or by 0.04 × 10²¹ V/m² where it is small."]}, "run_times": {"this_property": ["r²SCAN single point with electric field gradients (9 atoms, 2,430 k-points): 2.1 min on 16 vCPUs (Intel Xeon).", "r²SCAN single point with electric field gradients on a coarser k-mesh as a check (9 atoms, 1,080 k-points): 72 s on 4 vCPUs (Intel Xeon).", "r²SCAN single point (9 atoms, 480 k-points): 18 s on 16 vCPUs (Intel Xeon).", "Together these used 44 vCPU-minutes."]}}